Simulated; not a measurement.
{"formula": "La7SbS5", "space_group": "Cmcm", "property": "Bader charges", "method": {"name": "r²SCAN+rVV10, with Bader's analysis of the density", "program": "our DFT code", "known_error": "In our tests on over 100 crystals, our DFT code's and VASP's mean charges of an element differed by 0.01 e in the median, and by about 0.3 e at most, in perchlorates, where our DFT code's match a calculation with all the electrons."}, "notes": ["Sites are numbered by element in the order of the structure's list, and are given only where an element's atoms differ by 0.05 e or more.", "A Bader charge is not an oxidation state: in a salt it's usually smaller, and in an alloy it also counts how the atoms share the space.", "Our own script averages the atoms' charges, and gives any maximum of the density on a bond between two like atoms of a non-metal or metalloid to those atoms.", "Electrons between the atoms, as in an electride, count as an atom's unless the density has a maximum there.", "The values leave out spin–orbit coupling."], "caution": "The crystal's structure or ground state is in some doubt; see the notes after the results.", "structure": {"cell": {"a": 4.227, "b": 13.694, "c": 24.713}, "sites": [["La", "4c", 0, 0.4753, 0.25], ["La", "8f", 0, 0.0944, 0.6104], ["La", "8f", 0, 0.1772, 0.173], ["La", "8f", 0, 0.3645, 0.536], ["Sb", "4c", 0, 0.8, 0.25], ["S", "4a", 0, 0, 0], ["S", "8f", 0, 0.2729, 0.0699], ["S", "8f", 0, 0.4576, 0.6404]], "relaxed_in": "r²SCAN+rVV10", "starting_structure": "a calculated one from the Alexandria database"}, "values": {"mean_charges_e": {"La": 1.4, "Sb": -1.87, "S": -1.59}, "charges_of_unlike_sites_e": {"La1": 1.17, "La2": 1.48, "La3": 1.23, "La4": 1.6, "S1": -1.53, "S2": -1.59, "S3": -1.61}, "mean_basin_volumes_Å3": {"La": 24.9, "Sb": 43.5, "S": 27.9}}, "ground_state": {"method": "r²SCAN+rVV10", "program": "our DFT code", "energy_above_hull_meV_per_atom": 36, "magnetic_order": "antiferromagnetic"}, "notes_on_the_results": {"notes": ["The remaining notes are on the crystal's structure and ground state.", "Only some starts reach its moments, and DFT often gives such a metal moments that the real one lacks, so this one's may not be real."]}, "run_times": {"this_property": ["Our DFT code, r²SCAN+rVV10 single point with Bader charges (52 atoms, 80 k-points, spin-polarised): 5.6 min on 16 vCPUs (AMD EPYC)."]}}